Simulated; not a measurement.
{"material": "amorphous B₇₈H₁₂Si₁₀ at 2.146 g/cm³", "nominal_atomic_percent": {"B": 78.0, "H": 12.0, "Si": 10.0}, "how_its_cells_were_made": "Learned potentials (NEPs) cooled 6 melts of about 109 atoms (starting temperature 2100 to 2300 K) at 4.7 to 21 K/ps, at the stated density. Of several coolings of each, the amorphous one of lowest energy was annealed by the learned potential PET-MAD. The amorphous ones were 6 from NEP89. VASP, in r²SCAN+rVV10 without spin, then relaxed each glass's atoms at 0 K. Springs hindered gas molecules from forming while it was hot. The density is an input. So fast a quench leaves far more dangling bonds than a real film has, and the composition may really crystallise or unmix.", "cell": "Number 4 of 6. One cell's values scatter about the glass's.", "atoms_in_the_cell": {"B": 85, "H": 13, "Si": 11}, "structure": {"method": "A learned potential's quench, last relaxed in r²SCAN+rVV10 by our DFT code.", "cubic_cell_side_angstrom": 9.865, "positions_angstrom": {"B": [[2.96, 0.48, 8.97], [8.46, 0.19, 7.51], [8.29, 3.86, 7.92], [4.97, 9.42, 5.66], [0.26, 2.67, 9.33], [5.85, 6.82, 5.68], [3.23, 8.89, 0.14], [8.31, 2.7, 9.39], [5.81, 5.21, 6.69], [8.59, 9.34, 3.77], [7.33, 6.39, 9.33], [9.01, 1.04, 9.09], [1.15, 7.87, 1.53], [4.25, 4.13, 3.04], [8.08, 6.98, 7.73], [1.87, 7.76, 0.0], [2.06, 3.41, 5.34], [6.1, 8.56, 6.46], [5.57, 3.24, 3.74], [2.71, 0.07, 7.21], [1.63, 0.01, 3.74], [7.3, 5.99, 6.31], [1.95, 4.01, 7.06], [2.8, 8.49, 8.41], [4.84, 2.07, 6.81], [8.46, 7.61, 3.15], [9.46, 8.79, 1.96], [3.68, 6.92, 7.92], [7.37, 8.13, 9.18], [1.49, 2.59, 8.07], [5.76, 4.45, 2.33], [6.0, 1.61, 3.28], [7.14, 2.86, 0.8], [4.52, 7.86, 6.32], [9.27, 3.71, 6.38], [9.74, 0.57, 6.26], [3.65, 1.76, 1.28], [7.16, 2.81, 2.64], [0.01, 0.34, 2.98], [7.8, 2.86, 6.45], [0.18, 9.41, 4.93], [3.18, 3.33, 1.84], [4.12, 2.21, 3.04], [1.12, 1.22, 9.1], [7.19, 4.36, 1.64], [6.64, 1.43, 1.67], [5.75, 3.98, 0.43], [1.9, 8.6, 4.84], [0.96, 8.34, 8.34], [9.58, 6.95, 2.05], [5.88, 7.63, 0.02], [1.35, 1.05, 7.29], [2.21, 8.24, 3.01], [3.88, 0.8, 6.04], [5.97, 8.95, 8.44], [5.94, 5.15, 9.0], [4.26, 6.14, 6.44], [7.57, 7.67, 6.09], [7.65, 1.77, 7.91], [4.53, 8.13, 8.82], [1.59, 6.82, 4.34], [2.34, 0.65, 0.71], [7.3, 5.3, 7.9], [4.09, 3.22, 0.34], [5.44, 2.0, 0.45], [0.91, 2.61, 6.39], [1.44, 6.6, 2.65], [0.5, 7.64, 5.32], [0.36, 4.06, 7.89], [9.32, 4.12, 9.4], [3.89, 1.3, 7.84], [3.29, 9.0, 5.8], [4.78, 6.44, 9.19], [1.89, 6.85, 8.4], [1.39, 5.47, 7.52], [4.28, 4.6, 1.35], [0.21, 0.01, 8.04], [8.73, 8.05, 4.83], [1.35, 9.62, 2.01], [9.69, 6.59, 3.97], [9.26, 2.23, 5.57], [5.02, 0.93, 1.92], [8.04, 1.21, 6.2], [7.47, 8.69, 7.52], [4.51, 5.3, 7.96]], "H": [[8.14, 2.9, 3.29], [7.34, 7.23, 2.92], [3.75, 4.91, 3.79], [5.77, 6.77, 4.49], [9.42, 2.31, 4.41], [1.51, 3.95, 4.41], [3.25, 3.23, 5.21], [1.99, 5.65, 2.23], [3.46, 8.15, 2.79], [2.01, 3.51, 1.93], [9.6, 1.45, 2.66], [7.35, 0.42, 1.49], [3.95, 5.71, 0.92]], "Si": [[6.95, 0.4, 4.64], [8.84, 5.25, 5.24], [2.5, 5.53, 5.62], [0.16, 6.98, 7.17], [8.44, 9.41, 0.4], [2.88, 1.51, 4.46], [4.74, 8.8, 1.39], [3.58, 3.41, 8.25], [8.62, 5.56, 0.84], [5.84, 1.09, 8.58], [5.96, 3.42, 5.77]]}}, "density": {"method": "It's an input.", "g_per_cm3": 2.15}, "pressure": {"method": "The static pressure at that density, in r²SCAN+rVV10 by our DFT code.", "known_error": "It was within 1.5 GPa of VASP's in 19 films. It depends on the quench, and isn't a prediction of a deposited film's stress.", "gpa": -1.9}, "thermal_conductivity": {"method": "Calculated by the harmonic theory of Allen and Feldman, in r²SCAN+rVV10 without spin, by our plane-wave PAW DFT code. That relaxed the cell's atoms again at its volume, to 0.003 eV/Å, and found its force constants by perturbation theory, at 500 eV and the k-point (¼, ¼, ¼). They were interpolated to 4×4×4 wavevectors. The long-ranged forces of the Born charges are left out in this cell, where the filled and empty levels at that k-point, which may be a defect's, lie within 0.5 eV, and the levels there are smeared by 0.05 eV. A mode's diffusivity sums its couplings to the others by the heat flux, and we gave that sum's delta function a Gaussian's standard deviation of 1.9 meV, which is four spacings of the lower half of the modes. The modes have Bose–Einstein statistics, and the structure is frozen at every temperature. Anharmonicity, the long free paths of sound waves, any electrons' heat and a film's interfaces are left out.", "known_error": "It failed its check, and can read far too low. For 17 films of silicon nitride, silicon and carbon at room temperature, it gave a median 0.7 of the measured value, and 0.4 to 1.0 for eight in ten. It told them apart no better than one constant does. Hydrogenated silicon came out at a third of the measured value, and a bulk diamond-like carbon at under a tenth. Three carbon films read 0.8 to 1.5 at room temperature, and 0.4 to 0.9 at 100 K.", "cautions": ["Some of these results are doubtful; see the notes after them."], "at_300_k_w_per_m_k": 1.01, "along_x_y_and_z_at_300_k_w_per_m_k": [1.03, 1.06, 0.928], "by_temperature_w_per_m_k": {"100 K": 0.392, "150 K": 0.618, "200 K": 0.79, "250 K": 0.916, "300 K": 1.01, "400 K": 1.13, "500 K": 1.2, "600 K": 1.24}, "notes_on_the_results": {"cautions": ["In this cell, halving or doubling the Gaussian changes the value at 100 K by 23%."]}}, "run_times": ["r²SCAN+rVV10 relaxation, perturbation theory and Allen–Feldman sums in our DFT code (109 atoms): 328 s on 16 vCPUs (AMD EPYC)."]}